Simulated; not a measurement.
{"subject": "A step of wet etching: the Si–Si bond of SiH₂(SiH₃)–SiH₃, attacked in water by F⁻, with 3 further water molecules", "context": "The cluster is a free molecule that stands for one site of silicon, with no lattice to hold it. The etchant is met in ammonium fluoride and buffered HF. Clusters and etchants are crossed systematically, so this needn't be a workable etch, and one step's rate isn't a film's etch rate.", "cluster_smiles": "[SiH3][SiH2:1][SiH3:2]", "etchant_smiles": "[F-:3]", "numbered_atoms": "1 is the centre, 2 leaves it, and 3 or an atom like it attacks. Protons on N, O, S and halogens are free to move, so the names are of the starting forms.", "total_charge": -1, "method": {"search": "A learned potential (OrbMol-v2), with a correction for the solvent that we fitted to DFT, searched at random for the complexes, intermediates and saddles, with protons passing directly or by way of the other molecules. It kept only paths on which the named etchant breaks the named bond, though a water may bind the centre too, and which leave the cluster's other bonds whole. So an attack by another of the molecules, on another bond or on a capping group may be faster. Most of that search ran on a quicker network that we taught to copy the potential, which then refined the lowest. All structures are closed shells, so no path by way of radicals, or of the solid's own electrons and holes, was searched.", "structures_and_vibrations": "B3LYP-D4 in PySCF, in a C-PCM continuum of water with SMD's radii (but at least 2 Å for metals), then converged the lowest candidates, followed each saddle downhill to both its ends by relaxations in short steps, and gave the vibrations, by differences of its forces. Its basis is def2-SVP on H to F, and def2-TZVP on heavier atoms without the main groups' f functions, with diffuse functions on N, chalcogens and halogens. Every structure, vibration and energy here is from DFT or beyond. ", "energies": "Final energies are single points by PySCF, in the def2-TZVPD basis with density fitting, in SMD's continuum of water at 25 °C, with SMD18's radii for Br and I and at least 2 Å for each metal. Elements past Kr have def2's scalar-relativistic core potentials, and there is no other relativity, no spin–orbit coupling and no counterpoise correction. The second continuum is C-PCM, with 1.2 times the van der Waals radii (1.32 Å for H, and at least 2.4 Å for metals) and no surface tensions. The values in a vacuum are on the same structures. There most ions with two or more negative charges don't bind their last electrons, which only the basis holds in. CCSD(T) is a composite estimate of its basis limit in a vacuum, with ωB97M-V's solvation energy added: Hartree–Fock in quadruple zeta, MP2's correlation extrapolated from triple and quadruple zeta (both by PySCF), and Psi4's DLPNO-CCSD(T) less its local MP2 in triple zeta, with its normal cut-offs, but for a tight one on pairs and looser ones on triples. The bases are jun-cc-pV(n+d)Z for H, B to F and Al to Cl, cc-pwCVnZ for the d block, and aug-cc-pwCVnZ less its highest diffuse shell for the heavier p block, with core potentials from Cu on. The d block's outer cores and the heavier p block's d shells are correlated, and other cores are frozen. On 14 small reactions of ours, the local approximation was 0.014 eV (0.6% of their mean size) from canonical CCSD(T) on average, and at most 0.04 eV (3%), and bound every complex a little too weakly.", "charges_and_bond_orders": "Charges, Wiberg's bond orders (both in intrinsic atomic orbitals) and frontier levels are ωB97M-V's in SMD. Atoms are numbered by their lines in that point's own structure, and angles are in degrees.", "free_energies": "A free energy adds to each method's energy the zero-point and thermal terms of a rigid rotor and harmonic oscillator, with Grimme's free-rotor entropy for soft modes, at 1 mol/L. Each state is the lowest arrangement that was found for it, with no symmetry number or entropy of conformers, so values are for one bond. Changes of conformer and of hydrogen bonds, the moves of protons away from an intermediate's centre or within the reactants' and products' complexes, and a metal's uptake of water are all taken to be fast.", "barriers_and_rates": "The barrier is the largest rise in free energy along the path, from the separate reactants, their complex, or any intermediate that is reached before that rise's top. B3LYP-D4, with estimated thermal terms, judges which minima off the path are so reached. But where such a minimum seemed deep enough to raise the barrier, and its way in lay within about 30 kJ/mol of that top, ωB97M-V at 25 °C settles it for all methods. Every method's barrier is along the path that is lowest by ωB97M-V, which needn't be its own lowest. Rates are Eyring's, with no tunnelling or recrossing. The continuum is that of pure water at 25 °C at every temperature, which is a rough stand-in for a hot or concentrated bath, and its own entropy is counted in the energy. Bringing molecules together costs a gas's entropy here, so a barrier from the separate reactants probably grows too fast with temperature, by roughly 15 kJ/mol in 100 K, and these rates give no reliable activation energy."}, "known_errors": "These calculations missed their check against measurements, in every method. On 31 measured rates of molecules in water, ωB97M-V's barriers are 13 kJ/mol (17%) off on average, which is over a hundredfold in rate. It orders 49 of 53 clearly different pairs of molecules' rates rightly, but its differences are about as far off as the measured ones are large. Against 19 etch rates of Si, Ge and their compounds, each taken as one site's barrier, it's 27 kJ/mol (30%) off, and orders only 16 of 21 clear pairs rightly, so it doesn't predict selectivities. Its 22 activation energies are 30 kJ/mol (51%) too low on average. No molecule tested an oxidation, fluoride's attack on Si, or any bond of Si or Ge but Si–O, and nothing tested HfO₂, ZrO₂, a low-k film or any III–V compound but AlN. For Si–Si and Si–H bonds, ωB97M-V's barriers are 4 kJ/mol (5%) off on average against five etch rates of silicon, in baths with no oxidant. In our own tests, three new searches in place of the one, with an earlier and less thorough way of following them up, moved 102 barriers by 4 kJ/mol (6%) on average, 13 of them by over 10, and by at most 26. Converging and vibrating the structures again in a triple-zeta basis on every atom moved 21 smaller cases' barriers by 1.2 kJ/mol (1.4%) on average, and by at most 4. The forces leave out the grid's response. Adding it, on a finer grid, moved 34 structures' free energies by 0.3 kJ/mol on average (0.4% of a typical barrier), and by at most 3.", "separate_reactants": {"about": "The zero of every level is the cluster alone at 1 mol/L, and the etchant together with its waters at 1 mol/L, each in the continuum.", "cluster": {"centre": "Si2", "centre's_charge": 0.2, "centre's_neighbours": [{"atoms": "Si2–Si3", "group": "SiH₃, which leaves", "length_ang": 2.348, "bond_order": 1.01, "charge": 0.4}, {"atoms": "Si2–Si1", "group": "SiH₃", "length_ang": 2.347, "bond_order": 1.01, "charge": 0.4, "angle_from_the_leaving_atom": 111}, {"atoms": "Si2–H7", "group": "H", "length_ang": 1.489, "bond_order": 0.96, "charge": -0.11, "angle_from_the_leaving_atom": 110}, {"atoms": "Si2–H8", "group": "H", "length_ang": 1.489, "bond_order": 0.96, "charge": -0.11, "angle_from_the_leaving_atom": 110}], "highest_filled_eV": -9.796, "lowest_empty_eV": 1.121}, "etchant_with_its_waters": {"molecules": "F⁻ + 3 H₂O", "highest_filled_eV": -11.043, "imaginary_modes_counted_as_real_per_cm": ["44i"]}}, "mechanism": "associative: the centre takes a new group, and the bond breaks afterwards", "lowest_path_found": [{"point": "the reactants' complex", "molecules": "Si₃H₈ + F⁻ + 3 H₂O", "free_energy_at_25_C_kJ_per_mol": {"ωB97M-V": 35.6, "PBE0-D3(BJ)": 35.3, "r²SCAN-D4": 34.6, "LC-ωPBE-D3(BJ)": 35.9, "CCSD(T)": 37.7, "ωB97M-V in C-PCM": 42.4}, "energy_without_thermal_terms_by_ωB97M-V_kJ_per_mol": -20.9, "centre": "Si2", "centre's_charge": 0.19, "centre's_neighbours": [{"atoms": "Si2–Si3", "group": "SiH₃, which leaves", "length_ang": 2.347, "bond_order": 1.01, "charge": 0.4}, {"atoms": "Si2–Si1", "group": "SiH₃", "length_ang": 2.347, "bond_order": 1.01, "charge": 0.4, "angle_from_the_leaving_atom": 111}, {"atoms": "Si2–H11", "group": "H", "length_ang": 1.49, "bond_order": 0.96, "charge": -0.11, "angle_from_the_leaving_atom": 109}, {"atoms": "Si2–H12", "group": "H", "length_ang": 1.488, "bond_order": 0.96, "charge": -0.12, "angle_from_the_leaving_atom": 110}]}, {"point": "saddle 1", "what": "Between the two ends of its descents, Si2–F4 forms.", "unstable_mode_per_cm": "96i", "that_mode_mostly_changes": ["Si2–F4"], "free_energy_at_25_C_kJ_per_mol": {"ωB97M-V": 66.8, "PBE0-D3(BJ)": 71.8, "r²SCAN-D4": 68.8, "LC-ωPBE-D3(BJ)": 75.4, "CCSD(T)": 77.3, "ωB97M-V in C-PCM": 63.1}, "energy_without_thermal_terms_by_ωB97M-V_kJ_per_mol": 2.4, "centre": "Si2", "centre's_charge": 0.38, "centre's_neighbours": [{"atoms": "Si2–Si3", "group": "SiH₃, which leaves", "length_ang": 2.342, "bond_order": 0.98, "charge": 0.37}, {"atoms": "Si2–Si1", "group": "SiH₃", "length_ang": 2.402, "bond_order": 0.91, "charge": 0.27, "angle_from_the_leaving_atom": 100}, {"atoms": "Si2–F4", "group": "F", "length_ang": 2.167, "bond_order": 0.16, "charge": -0.72, "hydrogen_bonds_accepted": 1, "angle_from_the_leaving_atom": 79}, {"atoms": "Si2–H11", "group": "H", "length_ang": 1.487, "bond_order": 0.93, "charge": -0.14, "angle_from_the_leaving_atom": 117}, {"atoms": "Si2–H12", "group": "H", "length_ang": 1.485, "bond_order": 0.93, "charge": -0.14, "angle_from_the_leaving_atom": 119}]}, {"point": "intermediate 1", "what": "an adduct", "molecules": "Si₃H₈F⁻ + 3 H₂O", "free_energy_at_25_C_kJ_per_mol": {"ωB97M-V": 59.1, "PBE0-D3(BJ)": 64.0, "r²SCAN-D4": 61.5, "LC-ωPBE-D3(BJ)": 70.2, "CCSD(T)": 69.1, "ωB97M-V in C-PCM": 55.0}, "energy_without_thermal_terms_by_ωB97M-V_kJ_per_mol": -4.2, "centre": "Si2", "centre's_charge": 0.47, "centre's_neighbours": [{"atoms": "Si2–Si3", "group": "SiH₃, which leaves", "length_ang": 2.353, "bond_order": 0.96, "charge": 0.34}, {"atoms": "Si2–Si1", "group": "SiH₃", "length_ang": 2.439, "bond_order": 0.86, "charge": 0.21, "angle_from_the_leaving_atom": 96}, {"atoms": "Si2–F4", "group": "F", "length_ang": 1.947, "bond_order": 0.25, "charge": -0.69, "hydrogen_bonds_accepted": 1, "angle_from_the_leaving_atom": 84}, {"atoms": "Si2–H11", "group": "H", "length_ang": 1.491, "bond_order": 0.91, "charge": -0.16, "angle_from_the_leaving_atom": 119}, {"atoms": "Si2–H12", "group": "H", "length_ang": 1.49, "bond_order": 0.91, "charge": -0.17, "angle_from_the_leaving_atom": 121}]}, {"point": "held point 1", "what": "No lower saddle was found for this part, in which Si2–Si3 breaks. In its place this is the structure relaxed with Si2–Si3 held apart, from which DFT falls to the bonded side when it's let go.", "force_left_on_that_bond_eV_per_ang": 0.13, "free_energy_at_25_C_kJ_per_mol": {"ωB97M-V": 98.0, "PBE0-D3(BJ)": 107.7, "r²SCAN-D4": 103.8, "LC-ωPBE-D3(BJ)": 122.0, "CCSD(T)": 107.3, "ωB97M-V in C-PCM": 94.7}, "energy_without_thermal_terms_by_ωB97M-V_kJ_per_mol": 41.8, "centre": "Si2", "centre's_charge": 0.9, "centre's_neighbours": [{"atoms": "Si2–Si3", "group": "SiH₃, which leaves", "length_ang": 4.216, "bond_order": 0.04, "charge": -0.3}, {"atoms": "Si2–Si1", "group": "SiH₃", "length_ang": 2.355, "bond_order": 0.97, "charge": 0.35, "angle_from_the_leaving_atom": 64}, {"atoms": "Si2–F4", "group": "F", "length_ang": 1.647, "bond_order": 0.59, "charge": -0.6, "hydrogen_bonds_accepted": 0, "angle_from_the_leaving_atom": 168}, {"atoms": "Si2–H11", "group": "H", "length_ang": 1.479, "bond_order": 0.92, "charge": -0.16, "angle_from_the_leaving_atom": 86}, {"atoms": "Si2–H12", "group": "H", "length_ang": 1.481, "bond_order": 0.92, "charge": -0.16, "angle_from_the_leaving_atom": 72}]}, {"point": "intermediate 2", "what": "an intermediate with the bond broken and a new group on the centre", "molecules": "Si₂H₅F + SiH₃⁻ + 3 H₂O", "free_energy_at_25_C_kJ_per_mol": {"ωB97M-V": 93.2, "PBE0-D3(BJ)": 103.8, "r²SCAN-D4": 102.8, "LC-ωPBE-D3(BJ)": 118.5, "CCSD(T)": 104.2, "ωB97M-V in C-PCM": 89.6}, "energy_without_thermal_terms_by_ωB97M-V_kJ_per_mol": 36.3, "centre": "Si2", "centre's_charge": 0.85, "centre's_neighbours": [{"atoms": "Si2–Si3", "group": "SiH₃, which leaves", "length_ang": 3.488, "bond_order": 0.07, "charge": -0.23}, {"atoms": "Si2–Si1", "group": "SiH₃", "length_ang": 2.345, "bond_order": 0.98, "charge": 0.35, "angle_from_the_leaving_atom": 82}, {"atoms": "Si2–F4", "group": "F", "length_ang": 1.675, "bond_order": 0.54, "charge": -0.6, "hydrogen_bonds_accepted": 1, "angle_from_the_leaving_atom": 163}, {"atoms": "Si2–H11", "group": "H", "length_ang": 1.48, "bond_order": 0.93, "charge": -0.15, "angle_from_the_leaving_atom": 88}, {"atoms": "Si2–H12", "group": "H", "length_ang": 1.477, "bond_order": 0.92, "charge": -0.16, "angle_from_the_leaving_atom": 61}]}, {"point": "saddle 2", "what": "Between the two ends of its descents, Si2–O7 forms and H20 moves from O7 to Si3.", "unstable_mode_per_cm": "788i", "that_mode_mostly_changes": ["O7–H20", "Si3–H20"], "free_energy_at_25_C_kJ_per_mol": {"ωB97M-V": 97.1, "PBE0-D3(BJ)": 105.5, "r²SCAN-D4": 96.4, "LC-ωPBE-D3(BJ)": 118.2, "CCSD(T)": 110.4, "ωB97M-V in C-PCM": 89.4}, "energy_without_thermal_terms_by_ωB97M-V_kJ_per_mol": 47.0, "centre": "Si2", "centre's_charge": 0.89, "centre's_neighbours": [{"atoms": "Si2–Si3", "group": "SiH₃, which leaves", "length_ang": 4.328, "bond_order": 0, "charge": -0.07}, {"atoms": "Si2–Si1", "group": "SiH₃", "length_ang": 2.347, "bond_order": 0.97, "charge": 0.34, "angle_from_the_leaving_atom": 126}, {"atoms": "Si2–F4", "group": "F", "length_ang": 1.719, "bond_order": 0.47, "charge": -0.67, "hydrogen_bonds_accepted": 0, "angle_from_the_leaving_atom": 136}, {"atoms": "Si2–O7", "group": "OH₂", "length_ang": 2.113, "bond_order": 0.3, "charge": -0.74, "hydrogen_bonds_accepted": 1, "angle_from_the_leaving_atom": 42}, {"atoms": "Si2–H11", "group": "H", "length_ang": 1.48, "bond_order": 0.91, "charge": -0.18, "angle_from_the_leaving_atom": 61}, {"atoms": "Si2–H12", "group": "H", "length_ang": 1.481, "bond_order": 0.91, "charge": -0.18, "angle_from_the_leaving_atom": 69}], "other_changing_bonds": [{"atoms": "Si3–H20", "length_ang": 1.928, "bond_order": 0.46}, {"atoms": "O7–H20", "length_ang": 1.165, "bond_order": 0.47}]}, {"point": "the products' complex", "molecules": "Si₂H₆OF⁻ + SiH₄ + 2 H₂O", "free_energy_at_25_C_kJ_per_mol": {"ωB97M-V": -33.2, "PBE0-D3(BJ)": -5.2, "r²SCAN-D4": -18.3, "LC-ωPBE-D3(BJ)": -15.9, "CCSD(T)": -20.9, "ωB97M-V in C-PCM": -33.7}, "energy_without_thermal_terms_by_ωB97M-V_kJ_per_mol": -85.4, "centre": "Si2", "centre's_charge": 0.92, "centre's_neighbours": [{"atoms": "Si2–Si3", "group": "SiH₄, which leaves", "length_ang": 4.071, "bond_order": 0, "charge": 0.58}, {"atoms": "Si2–Si1", "group": "SiH₃", "length_ang": 2.357, "bond_order": 0.94, "charge": 0.29}, {"atoms": "Si2–F4", "group": "F", "length_ang": 1.878, "bond_order": 0.34, "charge": -0.67, "hydrogen_bonds_accepted": 1}, {"atoms": "Si2–O7", "group": "OH", "length_ang": 1.799, "bond_order": 0.53, "charge": -0.92, "hydrogen_bonds_accepted": 1}, {"atoms": "Si2–H11", "group": "H", "length_ang": 1.487, "bond_order": 0.9, "charge": -0.19}, {"atoms": "Si2–H12", "group": "H", "length_ang": 1.492, "bond_order": 0.89, "charge": -0.2}], "imaginary_modes_counted_as_real_per_cm": ["18i"]}], "barrier": {"at_25_C_kJ_per_mol": {"ωB97M-V": 98.0, "PBE0-D3(BJ)": 107.7, "r²SCAN-D4": 103.8, "LC-ωPBE-D3(BJ)": 122.0, "CCSD(T)": 110.4, "ωB97M-V in C-PCM": 94.7}, "range_over_the_methods_kJ_per_mol": 27.3, "that_range_as_percent_of_ωB97M-V's_barrier": 28, "by_ωB97M-V_it_runs": "from the separate reactants to held point 1", "its_parts_by_ωB97M-V_kJ_per_mol": {"energy_in_a_vacuum": -15.0, "the_continuum": 56.9, "zero_point_energy": 3.7, "thermal_enthalpy": 0.1, "minus_T_times_entropy": 52.5}, "the_same_rise_by_the_structures'_B3LYP-D4_kJ_per_mol": 124.5}, "rates": [{"celsius": 25, "barrier_by_ωB97M-V_kJ_per_mol": 98.0, "log10_of_the_rate_per_second_with_1_mol_per_L_of_etchant": {"ωB97M-V": -4.4, "PBE0-D3(BJ)": -6.1, "r²SCAN-D4": -5.4, "LC-ωPBE-D3(BJ)": -8.6, "CCSD(T)": -6.5, "ωB97M-V in C-PCM": -3.8}, "log10_of_the_dilute_rate_constant_from_the_separate_reactants_by_ωB97M-V_L_per_mol_s": -4.4}, {"celsius": 80, "barrier_by_ωB97M-V_kJ_per_mol": 107.6, "log10_of_the_rate_per_second_with_1_mol_per_L_of_etchant": {"ωB97M-V": -3.0, "PBE0-D3(BJ)": -4.5, "r²SCAN-D4": -3.9, "LC-ωPBE-D3(BJ)": -6.6, "CCSD(T)": -4.9, "ωB97M-V in C-PCM": -2.5}}], "net_reaction": {"about": "That bond's reaction with the neutral reagent, between separate molecules in the continuum with no explicit water, each at 1 mol/L but for water, which is pure. Against eight measured equilibria, ωB97M-V's net reactions are 28 kJ/mol (109%) too favourable for the four in which HF replaces a borate's OH, and 6 (47%) off on average for the rest. Against the NBS tables (Wagman et al., J. Phys. Chem. Ref. Data 11, Suppl. 2, 1982), ωB97M-V in SMD hydrates a lone HF 14 kJ/mol (43%) too weakly, and a water 4 kJ/mol (16%) too strongly, which by itself makes the side with HF too high.", "smiles": "F + [SiH3][SiH2][SiH3] >> F[SiH2][SiH3] + [SiH4]", "free_energy_at_25_C_kJ_per_mol": {"ωB97M-V": -104.9, "PBE0-D3(BJ)": -81.4, "r²SCAN-D4": -97.3, "LC-ωPBE-D3(BJ)": -89.7, "CCSD(T)": -98.3, "ωB97M-V in C-PCM": -106.2}, "energy_without_thermal_terms_by_ωB97M-V_kJ_per_mol": -98.1}, "other_saddles_or_held_points": {"about": "These are the structures' own B3LYP-D4 energies, with no thermal terms, above the reactants' complex. None is on the paths above.", "list": [{"between": ["the products' complex", "an intermediate with the bond broken and a new group on the centre"], "is_a_saddle": true, "energy_kJ_per_mol": 83.9, "changing_bonds_ang": ["Si–H 1.88", "O–H 1.21"]}, {"between": ["intermediate 2", "an intermediate with the bond broken and a new group on the centre"], "is_a_saddle": false, "energy_kJ_per_mol": 84.3, "changing_bonds_ang": ["Si–O 3.37"]}, {"between": ["the reactants' complex", "intermediate 2"], "is_a_saddle": true, "energy_kJ_per_mol": 94.1, "changing_bonds_ang": ["Si–Si 2.93"]}]}, "starts_in_the_search": 8503, "doubts": ["Some of these results are doubtful; see the notes after them."], "series": ["Si–SiH₃, with H or SiH₃ on the centre, in which what changes is the number of SiH₃ groups on the centre", "Si(SiH₃)–SiH₃, with H or OH on the centre, in which what changes is the number of OH groups on the centre", "Si(SiH₃)–SiH₃, with H or F on the centre, in which what changes is the number of F groups on the centre", "MH₂ with two M′H₃ groups, one of which leaves, in which what changes is the elements M and M′", "SiH₂(SiH₃)–SiH₃ with each etchant"], "structures_ang": {"the separate cluster": ["Si 0.111 -1.782 0.814", "Si -0.860 0.305 0.353", "Si 0.521 1.559 -1.073", "H 0.327 -2.533 -0.451", "H 1.427 -1.596 1.481", "H -0.759 -2.597 1.703", "H -2.189 0.105 -0.289", "H -1.071 1.049 1.626", "H -0.070 2.893 -1.359", "H 0.709 0.839 -2.360", "H 1.854 1.757 -0.445"], "the reactants' complex": ["Si -1.186 -0.621 2.103", "Si -0.517 -1.741 0.152", "Si -1.605 -0.863 -1.732", "F 1.603 1.746 -0.356", "O 2.423 0.496 1.758", "O -0.587 3.094 -0.110", "O 1.992 0.177 -2.378", "H -2.630 -0.881 2.347", "H -0.996 0.845 1.964", "H -0.420 -1.091 3.287", "H -0.867 -3.184 0.284", "H 0.959 -1.647 -0.016", "H -3.070 -1.088 -1.603", "H -1.139 -1.526 -2.979", "H -1.366 0.598 -1.849", "H 2.099 0.966 0.938", "H 2.381 -0.444 1.533", "H 0.252 2.557 -0.198", "H -1.162 2.555 0.453", "H 1.832 0.771 -1.591", "H 2.002 -0.718 -2.009"], "saddle 1": ["Si -2.613 0.675 1.240", "Si -0.720 -0.800 1.145", "Si 1.018 0.707 1.584", "F 1.002 -2.112 1.058", "O 2.165 -1.932 -1.207", "O 0.530 -0.374 -2.731", "O -0.245 2.062 -1.681", "H -2.735 1.418 2.535", "H -2.560 1.752 0.194", "H -3.947 0.023 1.038", "H -1.113 -1.731 2.236", "H -0.919 -1.301 -0.238", "H 2.046 0.720 0.510", "H 0.544 2.113 1.747", "H 1.704 0.346 2.857", "H 1.731 -2.004 -0.301", "H 3.006 -1.479 -1.049", "H 0.989 -0.240 -3.573", "H 1.149 -0.925 -2.183", "H 0.018 1.172 -2.016", "H -1.050 1.909 -1.164"], "intermediate 1": ["Si -2.544 0.654 1.258", "Si -0.652 -0.880 1.139", "Si 0.998 0.734 1.596", "F 0.854 -2.109 1.025", "O 2.186 -1.936 -1.222", "O 0.538 -0.383 -2.765", "O -0.260 2.038 -1.684", "H -2.670 1.422 2.544", "H -2.504 1.740 0.214", "H -3.906 0.045 1.068", "H -1.141 -1.749 2.248", "H -0.962 -1.290 -0.260", "H 2.085 0.754 0.578", "H 0.469 2.124 1.695", "H 1.650 0.441 2.907", "H 1.714 -2.011 -0.350", "H 3.009 -1.465 -1.022", "H 1.005 -0.224 -3.598", "H 1.161 -0.928 -2.220", "H 0.007 1.153 -2.027", "H -1.034 1.871 -1.125"], "held point 1": ["Si -0.718 -2.314 1.324", "Si 1.183 -0.953 1.614", "Si -0.608 -0.810 -2.200", "F 1.862 -1.343 3.063", "O 1.864 1.501 -1.290", "O 0.583 3.251 0.524", "O -1.507 1.526 0.124", "H -0.808 -3.230 2.496", "H -0.603 -3.142 0.099", "H -1.960 -1.506 1.271", "H 0.879 0.491 1.704", "H 2.240 -1.201 0.607", "H -1.925 -1.573 -2.168", "H -0.733 -0.243 -3.611", "H 0.304 -1.983 -2.532", "H 1.126 0.856 -1.383", "H 1.512 2.157 -0.649", "H -0.219 2.676 0.440", "H 0.907 3.090 1.423", "H -1.128 0.841 -0.492", "H -2.251 1.909 -0.367"], "intermediate 2": ["Si 1.077 -0.164 -1.754", "Si 0.135 1.667 -0.630", "Si 2.131 0.489 1.976", "F -1.186 2.116 -1.556", "O -0.347 -1.770 2.100", "O -1.862 -1.892 -0.186", "O -3.319 0.138 -1.373", "H 1.191 -1.346 -0.867", "H 0.250 -0.536 -2.935", "H 2.434 0.204 -2.237", "H 0.952 2.900 -0.640", "H -0.489 1.393 0.681", "H 3.655 0.460 1.858", "H 1.912 1.056 0.550", "H 2.039 1.848 2.668", "H 0.430 -1.137 2.134", "H -0.894 -1.520 2.861", "H -1.292 -1.804 0.619", "H -1.344 -2.427 -0.805", "H -2.765 -0.554 -0.942", "H -2.708 0.879 -1.522"], "saddle 2": ["Si 1.323 -0.464 -2.919", "Si 1.127 -1.690 -0.927", "Si -0.017 -0.103 2.934", "F 1.419 -3.247 -1.597", "O -1.679 1.319 -0.928", "O -2.998 1.781 1.476", "O 0.678 0.186 -0.067", "H 1.935 -1.257 -4.021", "H -0.015 -0.009 -3.389", "H 2.158 0.754 -2.724", "H -0.216 -2.014 -0.397", "H 2.268 -1.723 0.017", "H -1.314 0.525 3.420", "H 0.925 0.455 3.982", "H -0.210 -1.504 3.476", "H -0.802 0.947 -0.663", "H -1.471 2.135 -1.406", "H -2.417 1.364 2.136", "H -2.533 1.635 0.619", "H 0.427 0.087 1.067", "H 1.413 0.823 -0.089"], "the products' complex": ["Si 1.810 0.090 -0.059", "Si -0.185 -0.424 -1.205", "Si -1.539 0.471 2.527", "F 0.354 -2.211 -0.996", "O 1.080 2.650 -2.993", "O -0.088 -3.534 1.273", "O -0.712 1.266 -1.527", "H 1.909 -0.637 1.241", "H 3.006 -0.323 -0.853", "H 1.994 1.539 0.250", "H -0.166 -0.691 -2.668", "H -1.390 -0.777 -0.401", "H -2.892 0.260 1.959", "H -1.660 1.096 3.869", "H -0.841 -0.830 2.655", "H 0.397 2.150 -2.468", "H 0.751 2.633 -3.904", "H -0.239 -2.852 1.945", "H 0.073 -3.026 0.442", "H -0.760 1.369 1.640", "H -0.900 1.780 -0.727"]}, "notes_on_the_results": {"doubts": ["The highest point of the climb is held point 1, and no saddle, so the barrier is only a rough one."]}, "run_times": ["search by a learned potential (OrbMol-v2) plus a model of solvation, 3 runs (10 to 21 atoms): 46 to 1,409 s each on 16 vCPUs (AMD EPYC, Intel Xeon).", "convergence of saddles, with the descents to their ends, by B3LYP-D4 in C-PCM water, in PySCF, 7 runs (21 atoms): 290 to 769 s each on 8 vCPUs (AMD EPYC, Intel Xeon).", "relaxation of the lowest candidates by B3LYP-D4 in C-PCM water, in PySCF, 5 runs (21 atoms): 63 to 1,349 s each on 8 vCPUs (AMD EPYC).", "vibrations by B3LYP-D4 in C-PCM water, in PySCF, 7 runs (21 atoms): 235 to 492 s each on 16 vCPUs (AMD EPYC, Intel Xeon).", "relaxation of the lowest candidates by B3LYP-D4 in C-PCM water, in PySCF, 5 runs (2 to 11 atoms): 12 to 149 s each on 4 vCPUs (AMD EPYC, Intel Xeon).", "vibrations by B3LYP-D4 in C-PCM water, in PySCF, 5 runs (2 to 11 atoms): 7 to 121 s each on 4 vCPUs (AMD EPYC, Intel Xeon).", "search by a learned potential (OrbMol-v2) plus a model of solvation, 3 runs (2 to 8 atoms): 11 to 25 s each on 4 vCPUs (AMD EPYC).", "def2-TZVPD single points in PySCF, in four functionals in SMD water, and in ωB97M-V also in C-PCM and a vacuum, 12 runs (2 to 21 atoms): 11 to 432 s each on 4 vCPUs (AMD EPYC, Intel Xeon)."]}